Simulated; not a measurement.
{"formula": "Cu2CrF6", "space_group": "Pnnm", "property": "relaxed structure and formation energy", "method": {"name": "r²SCAN+U (U = 3 eV on Cu and 1 eV on Cr)", "program": "dft", "known_error": "On oxides, oxysalts and halides of mono- and divalent Cu in our tests, each left out of the fit of its elements' energies, it missed measured formation enthalpies by 0.02 eV per atom on average. Its competing phases and elements may have used any of our builds. Put on one zero, their energies agreed within 0.13 meV per atom in nine of ten, but about one magnetic run in fifty ended in another state."}, "notes": ["A learned potential took the relaxation's first steps, and DFT finished it. No distortion of lower symmetry was looked for, except any that an order of spins or orbitals brings, so the crystal may be unstable against one.", "The hull is built from a list of measured and predicted phases of these elements, in the same method. Most of those were relaxed by a learned potential and then loosely by DFT, which in a few left the potential's cell as it was.", "The energies of the metals with a U, and of O₂, F₂ and Cl₂, each have a shift that is fitted to measured formation enthalpies.", "In our tests on fluorides of Cr and Co, the method favoured the metal's higher valence by about 0.2 eV per metal atom, which bears on the energy above the hull.", "A label such as F1 counts that element's sites, in the structure's order.", "The formation energy is relative to Cu's fitted energy, Cr's fitted energy and F₂'s fitted energy.", "Our list of phases has no other structure of this formula, so none was compared.", "r²SCAN+U can choose the wrong magnetic order, or give one to a crystal that really has none."], "caution": "Some of these results are doubtful; see the notes after them.", "structure": {"cell": {"a": 4.821, "b": 5.48, "c": 8.614}, "sites": [["Cu", "4e", 0, 0, 0.1891], ["Cr", "2c", 0, 0.5, 0], ["F", "4g", 0.1766, 0.1833, 0], ["F", "8h", 0.234, 0.6343, 0.1577]], "relaxed_in": "r²SCAN+U (U = 3 eV on Cu and 1 eV on Cr)", "before_relaxation": {"source": "a calculated one from the Alexandria database", "space_group": "Pnnm", "cell": {"a": 4.899, "b": 5.637, "c": 8.685}, "sites": [["Cu", "4e", 0, 0, 0.1886], ["Cr", "2c", 0, 0.5, 0], ["F", "4g", 0.1728, 0.1837, 0], ["F", "8h", 0.2358, 0.6326, 0.1596]]}}, "values": {"formation_energy_eV_per_atom": -2.217, "energy_above_hull_meV_per_atom": 75, "band_gap_eV": 0.0, "states_at_fermi_level_per_eV_per_atom": 0.42, "unenhanced_sommerfeld_coefficient_mJ_per_K2_per_mol_of_atoms": 0.99, "density_g_per_cm3": 4.28, "volume_Å3_per_atom": 12.64, "magnetic_order": "ferrimagnetic", "kind_of_order_is_decided_in_this_method": false, "net_moment_μB_per_formula_unit": 2.0, "dimensions_of_bonding": 3, "is_polar": false, "nearest_neighbours_Å": {"Cr–F": 1.91, "Cu–F": 1.98}, "neighbours": {"Cu": "6 F (2 at 1.98, 2 at 2.09 and 2 at 2.32 Å) [CuF₆ octahedron, uneven bonds, angles 72 to 97°]", "Cr": "6 F (4 at 1.91 and 2 at 1.93 Å) [CrF₆ octahedron, angles 85 to 95°]", "F1": "1 Cr at 1.93 Å and 2 Cu at 2.09 Å", "F2": "1 Cr at 1.91 Å and 2 Cu at 1.98 and 2.32 Å"}, "shortest_distances_of_other_pairs_Å": {"Cu–Cr": 3.19, "Cu–Cu": 3.26}, "lowest_mixture_of_other_formulas": [{"formula": "CuF2", "space_group": "P2_1/c", "share_of_atoms": 0.5, "formation_energy_eV_per_atom": -1.878, "structure_is_from": "the Materials Project"}, {"formula": "CrF3", "space_group": "R-3c", "share_of_atoms": 0.444, "formation_energy_eV_per_atom": -3.044, "structure_is_from": "the Materials Project"}, {"formula": "Cu", "share_of_atoms": 0.056}], "energy_above_that_mixture_meV_per_atom": 75}, "notes_on_the_results": {"notes": ["The states at the Fermi level are averaged over about 0.1 eV. Its bands overlap so little that this average may be what gives it most of them, so they and the Sommerfeld coefficient are only rough.", "Through its 6 F, Cu shares edges with 1 Cu and 2 Cr, and corners with 4 Cu (Cu–F–Cu 124°) and 2 Cr. Through its 6 F, Cr shares edges with 4 Cu, and corners with 4 Cu.", "The lowest calculated mixture of competing phases rests on the fitted energy of Cu, with which that metal's compounds are usually off by 0.1 eV for each of its atoms, and seldom by over 0.3. Alloys and other metal-rich compounds of Cu are left out in r²SCAN+U, and one of them might lower the mixture.", "The magnetic order is undecided, since the lowest states are too close to rank with confidence.", "Occupations of the d shells' natural orbitals, out of 1 for each spin, with U = 1 eV on Cr and 3 eV on Cu: Cu, majority 1.00 × 3, 0.99 × 2 and minority 1.00 × 3, 0.99, 0.57; Cr, majority 0.97 × 3, 0.25 × 2 and minority 0.20, 0.19, 0.09, 0.08 × 2.", "The electrons with a U may settle in several states, and this is the lowest that a search found in this cell.", "Any gap is under 0.05 eV, as the valence and conduction bands touch or nearly do. They are at most 0.04 eV apart.", "The crystal comes out as a metal with its U, which suits insulators: a U favours moments, and an order of charges or orbitals that would open a gap can be missed."]}, "run_times": {"relaxation_and_ground_state": ["The learned potential PET-OMat, first guess at the structure, which DFT may not use (18 atoms): 10 s on 4 vCPUs (AMD EPYC).", "r²SCAN+U single point, 5 runs (18 atoms): from 11 s (24 k-points, spin-polarised, light settings) to 17 s (36 k-points, spin-polarised) on 4 vCPUs (AMD EPYC), summing to 70 s.", "r²SCAN+U single point, 32 runs (spin-polarised): from 7 s (18 atoms, 120 k-points, light settings) to 51 s (36 atoms, 180 k-points) on 16 vCPUs, summing to 10 min.", "r²SCAN+U search for the lowest filling of the orbitals, 2 runs (18 atoms, spin-polarised, light settings): 18 s (18 k-points) and 2.4 min (12 k-points) on 4 vCPUs (AMD EPYC).", "r²SCAN+U relaxation (18 atoms, 180 k-points, spin-polarised, 7 steps): 32 s on 16 vCPUs (AMD EPYC).", "r²SCAN+U single point with band energies, 2 runs (18 atoms, 360 k-points, spin-polarised): 25 s (bands at 11 k-points) and 29 s (bands at 196 k-points) on 16 vCPUs (AMD EPYC).", "Together these used 3.4 vCPU-hours."]}}